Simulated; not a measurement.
{"formula": "CsInIBr", "space_group": "Pm", "property": "refractive index and optical absorption", "method": {"name": "r²SCAN+rVV10 by independent particles, moved to HSE06's gap, without excitons, local fields, phonons or spin–orbit coupling", "program": "dft", "known_error": "In our tests on 54 crystals with direct gaps over 1.2 eV, it missed the refractive index measured below the gap by 3% on average, while Abbe numbers were about a quarter too high, and absorption near the edge was often only half the measured."}, "notes": ["If p, d or f levels of I form a band edge, spin–orbit coupling mixes them, which can brighten a weak or forbidden transition, though not one that parity forbids, and can shrink the spread between polarisations.", "The onsets share the error of HSE06's gap. In our tests on 31 oxides and halides of Zn, Cd, Ga, In, Ge, Sn or Sb, HSE06's gap was nearly always narrower than the measured one, by 0.55 eV on average.", "Coordinates of k are in the reciprocal axes of the conventional cell.", "The remaining notes are on the crystal's structure and ground state.", "The gap of a halide in r²SCAN+rVV10 is typically 25 to 35% too narrow, by our tests."], "caution": "Some of these results are doubtful; see the notes after them.", "structure": {"cell": {"a": 4.851, "b": 5.411, "c": 6.806, "beta": 105.59}, "sites": [["Cs", "1a", 0, 0, 0], ["In", "1b", 0.6565, 0.5, 0.5796], ["I", "1b", 0.5382, 0.5, 0.1176], ["Br", "1a", 0.3178, 0, 0.5607]], "relaxed_in": "r²SCAN+rVV10", "starting_structure": "a calculated one from the Alexandria database"}, "values": {"refractive_index_at_long_wavelengths": 2.05, "electronic_permittivity": 4.19, "refractive_index_at_589_nm": 2.18, "refractive_index_at_589_nm_by_polarisation": {"nearly perpendicular to the bc plane": 2.04, "along b": 2.18, "at 6° from c": 2.33}, "birefringence_at_long_wavelengths": 0.22, "birefringence_at_589_nm": 0.289, "abbe_number": null, "onset_of_direct_absorption_at_1_per_μm_eV": 2.71, "onset_above_band_gap_eV": 0.41, "onset_of_direct_absorption_at_10_per_μm_eV": 3.46, "direct_absorption_at_589_nm_per_μm": 0, "efficiency_of_an_ideal_solar_cell_0.5_μm_thick_by_direct_absorption_percent": 6.9}, "ground_state": {"method": "r²SCAN+rVV10", "program": "dft", "energy_above_hull_meV_per_atom": 83, "magnetic_order": "none"}, "notes_on_the_results": {"notes": ["Every transition is moved up by 0.43 eV, which makes the least direct gap 2.67 eV, as in HSE06. The band gap in HSE06 is 2.30 eV, and without phonons nothing is absorbed between the two.", "The transition across r²SCAN+rVV10's least direct gap, at the zone-boundary point k = (0.5, 0, −0.5), is weak: its Kane energy 2|p|²/m is 0.74 eV, as a mean over polarisations. The first transition at that point whose mean Kane energy is 1 eV or more lies 1.51 eV higher.", "Some polarisation reaches 1 per μm at 2.68 eV, and at 2.86 eV all of them do, a spread of 0.19 eV. The first polarisation lies at 9° from a and the last along b, 90° apart.", "Up to 10 eV, the mean ε₂, smoothed by 0.1 eV, has peaks of 5.5 at 4.3 eV, 3.9 at 5.5 eV, 4.2 at 7.7 eV and 3.9 at 8.7 eV.", "The mean index rises by 0.1420 from 656 to 486 nm, for an Abbe number of 8.3, which doesn't count, since the crystal absorbs at or near those wavelengths.", "Sunlight (AM1.5G) offers 8.9 mA/cm² above the band gap of 2.30 eV, of which a film 500 nm thick on a mirror, with no reflection at its front, absorbs 3.8 by direct transitions. With only the radiative loss of a perfect absorber with that gap, a film's efficiency would be 6.9%. With so indirect a gap a real film also absorbs with a phonon's help, as silicon does, and could be far more efficient.", "Spin–orbit coupling, which is left out, narrows the least direct gap by 0.06 eV, and may move the onsets by as much.", "The remaining notes are on the crystal's structure and ground state.", "The crystal's relaxation moved far from the starting structure."]}, "run_times": {"this_property": ["HSE06 single point with band energies (4 atoms, 60 k-points, bands at 5 k-points): 15 s on 16 vCPUs (Intel Xeon).", "r²SCAN+rVV10 single point with independent-particle optics (4 atoms, 90 k-points, 53 bands, k·p interpolation between the k-points): 53 s on 4 vCPUs (Intel Xeon).", "r²SCAN+rVV10 single point with independent-particle optics (4 atoms, 90 k-points, 1 k-point for the optics, 10 empty bands): 34 s on 4 vCPUs (Intel Xeon).", "Together these used 9.8 vCPU-minutes."]}}